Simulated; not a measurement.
{"formula": "Rb3TlF6", "space_group": "I4/mmm", "property": "orbital make-up of the electronic states", "method": {"name": "r²SCAN, with Löwdin's projections of the states", "program": "our DFT code", "known_error": "In our tests on 61 crystals, our DFT code and VASP agreed within 0.05 eV on a centre and 1 point on a share nine times in ten, but another choice of orbitals often changes a share by 10 to 60% of itself, and typically moves a centre by 0.1 eV, or by 0.3 for an early metal's d and 0.7 for a metal's p."}, "notes": ["Our DFT code projects the states on free atoms' orbitals, made orthogonal by Löwdin's method, and our own script averages over energy, so counts and shares are approximate.", "A shell's centre is the mean energy of the middle 80% of its filled states, over all its element's atoms, and its marks are the means around their 10% and 90% points. Its count includes its share of the bonds, so a formally empty shell has one too.", "What a shell has below the lowest energy that is counted, as in the 2s bands of N, O and F, is left out, so its count can be short.", "Energies are from the valence-band top, and states are counted down to −12 eV, or −17 for Rb 4p and Tl 6s. A shell may have gaps between its marks, so its centre is a mean and needn't be a level. Weight in a distant band can pull a mark far out, and the centre too.", "The shares of the highest filled and the lowest empty state are means over any states that are degenerate with them. Those within 0.3 eV can differ, since a flatter band nearby can outweigh that state.", "These states are calculated without spin–orbit coupling, which would split Rb 4p and Tl 6p.", "The remaining notes are on the crystal's structure and ground state.", "A real form can lie above another if it is made at high pressure or temperature. DFT can also misrank two forms, as r²SCAN puts rutile above anatase, and hcp Co above bcc.", "The gap of a halide in r²SCAN is typically 25 to 35% too narrow, by our tests."], "caution": "Some of these results are doubtful; see the notes after them.", "structure": {"cell": {"a": 6.819, "c": 9.742}, "sites": [["Rb", "2a", 0, 0, 0], ["Rb", "4d", 0, 0.5, 0.25], ["Tl", "2b", 0, 0, 0.5], ["F", "4e", 0, 0, 0.269], ["F", "8j", 0.1876, 0.5, 0]], "relaxed_in": "r²SCAN", "starting_structure": "a calculated one from the Materials Project"}, "values": {"filled_shells": {"Rb 4p": {"electrons_per_atom": 6.0, "centre_eV": -8.41, "lower_mark_eV": -8.9, "upper_mark_eV": -8.0}, "Tl 6s": {"electrons_per_atom": 0.6, "centre_eV": -4.73, "lower_mark_eV": -4.9, "upper_mark_eV": -4.5}, "Tl 6p": {"electrons_per_atom": 0.5, "centre_eV": -2.6, "lower_mark_eV": -4.0, "upper_mark_eV": -2.0}, "F 2p": {"electrons_per_atom": 5.7, "centre_eV": -1.68, "lower_mark_eV": -3.2, "upper_mark_eV": -1.0}}, "shares_within_0.3_eV_of_the_valence_band_top_percent": {"F 2p": 89, "the rest": 11}, "shares_within_0.3_eV_of_the_conduction_band_bottom_percent": {"Tl 6s": 32, "F 2p": 21, "the rest": 46}, "shares_of_the_highest_filled_state_percent": {"F 2p": 89, "the rest": 11}, "shares_of_the_lowest_empty_state_percent": {"Tl 6s": 29, "F 2p": 19, "the rest": 52}}, "ground_state": {"method": "r²SCAN", "program": "our DFT code", "energy_above_hull_meV_per_atom": 103, "magnetic_order": "none"}, "notes_on_the_results": {"notes": ["The highest energy at which Rb 4p holds most of the states is −7.81 eV, and the next band begins 2.75 eV above that.", "The rest of the states lies in shells that aren't named, such as most elements' outer s, or in no orbital, as between the atoms. At the conduction-band bottom it is so large that the named shells are a poor description. Most metals' empty p shells aren't projected on, so their neighbours' counts and shares take in part of that weight.", "The remaining notes are on the crystal's structure and ground state.", "The crystal lies 103 meV per atom above another structure of this formula, one built by analogy with a form of Rb₃TlCl₆, in space group P2_1/c."]}, "run_times": {"this_property": ["Our DFT code, r²SCAN single point with density of states (10 atoms, 5×5×5 k-mesh, 12×12×12 k-mesh for the density of states): 17 s on 16 vCPUs (AMD EPYC)."]}}